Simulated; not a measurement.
{"formula": "Zn(NH3)CO3", "space_group": "Pna2_1", "property": "dielectric response", "method": {"name": "r²SCAN perturbation theory for the field, and r²SCAN+rVV10 finite displacements for the vibrations, at 0 K", "program": "dft"}, "notes": ["Harmonic stretches of bonds to H lie several per cent above the real ones.", "Any group that turns in the real crystal, and would add to the static permittivity, is held here in one orientation.", "The indices and the reflectance, at normal incidence, hold well below the gap and above the vibrations, and the polarisability is by Clausius and Mossotti's relation. A single permittivity is a mean over directions, and the single index and the reflectance follow from the mean electronic permittivity. The principal indices are listed lowest first, and the birefringence is their spread.", "Tensors have x along a and y in the plane of a and b, and a Born tensor is that of the atom at its site's listed position, with a row for each direction of the field. An element's sites are numbered in the structure's order.", "The listed frequencies are harmonic, at Γ and transverse, with each degenerate set given once. Stability away from Γ wasn't calculated.", "The static permittivity is for a cell that keeps its shape, so it leaves out any part from a piezoelectric strain.", "The remaining notes are on the crystal's structure and ground state.", "The gap in r²SCAN+rVV10 is typically 20 to 30% too narrow, by our tests."], "values": {"static_permittivity": 4.77, "electronic_permittivity": 2.45, "ionic_permittivity": 2.32, "refractive_index": 1.57, "principal_refractive_indices": [1.513, 1.582, 1.6], "birefringence": 0.088, "reflectance_below_the_gap": 0.049, "electronic_polarisability_Å3_per_formula_unit": 7.09, "static_permittivity_tensor": [[4.49, 0, 0], [0, 5.23, 0], [0, 0, 4.58]], "electronic_permittivity_tensor": [[2.56, 0, 0], [0, 2.5, 0], [0, 0, 2.29]], "born_charges_e": [{"site": "Zn", "mean": 1.99, "tensor": [[2.16, 0.19, 0.05], [0.13, 1.93, -0.18], [-0.06, -0.17, 1.88]]}, {"site": "C", "mean": 2.11, "tensor": [[2.91, -0.47, 0.29], [0.32, 2.46, -1.24], [-0.3, -1.24, 0.97]]}, {"site": "O1", "mean": -1.46, "tensor": [[-2.35, 0.15, 0.01], [0.01, -0.97, -0.16], [-0.13, -0.14, -1.07]]}, {"site": "O2", "mean": -1.51, "tensor": [[-1.44, 0.53, -0.39], [0.4, -2.01, 0.72], [-0.28, 0.7, -1.08]]}, {"site": "O3", "mean": -1.42, "tensor": [[-1.51, -0.33, 0.19], [-0.56, -1.8, 0.69], [0.4, 0.71, -0.95]]}, {"site": "N", "mean": -0.83, "tensor": [[-0.68, -0.04, 0.03], [-0.03, -0.94, -0.13], [0, -0.05, -0.87]]}, {"site": "H1", "mean": 0.35, "tensor": [[0.35, -0.01, -0.17], [-0.01, 0.29, -0.07], [-0.1, -0.06, 0.4]]}, {"site": "H2", "mean": 0.36, "tensor": [[0.24, 0.1, -0.11], [0, 0.38, -0.12], [-0.02, -0.25, 0.47]]}, {"site": "H3", "mean": 0.41, "tensor": [[0.33, 0.08, 0.02], [0.17, 0.65, 0.02], [0.04, 0.07, 0.25]]}], "infrared_active_frequencies_cm-1": [49, 70, 70, 77, 78, 102, 121, 122, 135, 136, 137, 151, 155, 164, 178, 184, 187, 197, 205, 206, 221, 273, 276, 277, 290, 291, 317, 321, 330, 335, 378, 380, 393, 452, 454, 457, 664, 673, 685, 717, 737, 742, 746, 746, 750, 754, 762, 763, 837, 839, 839, 1096, 1105, 1106, 1270, 1286, 1286, 1410, 1432, 1453, 1473, 1522, 1539, 1633, 1633, 1636, 1669, 1670, 1674, 3364, 3364, 3368, 3441, 3445, 3447, 3491, 3494, 3497], "permittivity_that_each_adds": [0.01, 0.0, 0.08, 0.11, 0.0, 0.02, 0.24, 0.18, 0.0, 0.02, 0.01, 0.02, 0.08, 0.01, 0.0, 0.0, 0.22, 0.04, 0.05, 0.09, 0.03, 0.01, 0.01, 0.0, 0.19, 0.18, 0.2, 0.04, 0.01, 0.03, 0.02, 0.0, 0.0, 0.0, 0.0, 0.0, 0.04, 0.01, 0.02, 0.02, 0.01, 0.01, 0.01, 0.0, 0.0, 0.01, 0.0, 0.0, 0.01, 0.0, 0.0, 0.0, 0.0, 0.0, 0.01, 0.01, 0.02, 0.09, 0.01, 0.08, 0.02, 0.01, 0.02, 0.0, 0.0, 0.0, 0.0, 0.0, 0.0, 0.0, 0.0, 0.0, 0.0, 0.01, 0.0, 0.0, 0.0, 0.0], "other_optical_frequencies_cm-1": [45, 81, 94, 129, 146, 161, 196, 218, 280, 319, 332, 381, 453, 705, 728, 743, 758, 840, 1095, 1270, 1468, 1526, 1639, 1671, 3370, 3443, 3492], "highest_polar_longitudinal_frequency_cm-1": 3499}, "structure": {"cell": {"a": 9.197, "b": 7.544, "c": 5.256}, "sites": [["Zn", "4a", 0.1426, 0.1825, 0], ["C", "4a", 0.122, 0.8616, 0.2578], ["O", "4a", 0.0148, 0.1065, 0.7241], ["O", "4a", 0.1606, 0.7188, 0.3731], ["O", "4a", 0.218, 0.9687, 0.1745], ["N", "4a", 0.0607, 0.3455, 0.2605], ["H", "4a", 0.0446, 0.6304, 0.7112], ["H", "4a", 0.0612, 0.2818, 0.4321], ["H", "4a", 0.11, 0.4654, 0.2861]], "relaxed_in": "r²SCAN+rVV10", "starting_structure": "a calculated one from the Materials Project"}, "ground_state": {"method": "r²SCAN+rVV10", "program": "dft", "energy_above_hull_meV_per_atom": 3, "magnetic_order": "none"}, "notes_on_the_results": {"notes": ["Of the 2.32 that the ions add to the mean permittivity, 0.24 comes from the vibration at 121 cm⁻¹ (kinetic energy 74% O), 0.22 from that at 187 cm⁻¹ (44% N, 30% O and 15% H) and 0.20 from that at 317 cm⁻¹ (56% O, 30% Zn and 11% C). The lowest vibration that adds 0.1 or more is at 77 cm⁻¹ (56% Zn and 30% O), and adds 0.11. The polar vibrations' mean frequency, weighted by what each adds and taken over inverse squares, is 172 cm⁻¹. That leaves out those under 77 cm⁻¹, which together add only 0.09.", "The lowest optical vibration's kinetic energy is 52% Zn, 28% O and 14% N, and the highest one's 92% H."], "on_the_method": {"known_error": "In our tests against measurements, in r²SCAN, electronic permittivities of main-group and closed-shell compounds were typically 4% too high (65 crystals), and static ones under 20 were 4% off (85, mostly measured at room temperature), but no tested crystal was molecular or hydrogen-bonded."}}, "run_times": {"this_property": ["r²SCAN+rVV10 finite-difference Γ-point phonons with their ground state (36 atoms, 45 k-points): 7.3 min on 16 vCPUs (Intel Xeon).", "r²SCAN DFPT permittivity and Born charges with their ground state (36 atoms, 45 k-points, further k-points of its own for the field's response): 20 s on 16 vCPUs (AMD EPYC).", "Together these used 2.0 vCPU-hours."]}}